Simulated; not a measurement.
{"formula": "Li2CrO2", "space_group": "Immm", "property": "orbital make-up of the electronic states", "method": {"name": "r²SCAN+U (U = 1 eV on Cr), with Löwdin's projections of the states", "program": "our DFT code", "known_error": "In our tests on eleven compounds of Cr to Ni, VASP's U, which acts on other orbitals than our DFT code's, gave the d states 1 to 9 points more of the valence edge, in one made the lowest empty state another band's, and moved the d states' centre up by up to 0.4 eV and the anion's p down by up to 0.6 in the five where those were compared, while another choice of orbitals often changes a share by 10 to 60% of itself."}, "notes": ["Our DFT code projects the states on free atoms' orbitals, made orthogonal by Löwdin's method, and our own script averages over energy, so counts and shares are approximate.", "A shell's centre is the mean energy of the middle 80% of its filled states, over all its element's atoms, and its marks are the means around their 10% and 90% points. Its count includes its share of the bonds, so a formally empty shell has one too.", "What a shell has below the lowest energy that is counted, as in the 2s bands of N, O and F, is left out, so its count can be short.", "Energies are from the valence-band top, and states are counted down to −12 eV. A shell may have gaps between its marks, so its centre is a mean and needn't be a level. Weight in a distant band can pull a mark far out, and the centre too.", "The U lowers the filled states of the shell that it acts on and raises the empty ones, so these figures depend on its size.", "The shares of the highest filled and the lowest empty state are means over any states that are degenerate with them. Those within 0.3 eV can differ, since a flatter band nearby can outweigh that state.", "The remaining notes are on the crystal's structure and ground state.", "In our tests on oxides, the gap in r²SCAN with a U missed measured ones by 0.5 eV on average, and was about as often too wide as too narrow.", "r²SCAN+U can choose the wrong magnetic order, or give one to a crystal that really has none."], "caution": "Some of these results are doubtful; see the notes after them.", "values": {"filled_shells": {"Cr 3d": {"electrons_per_atom": 4.4, "centre_eV": -1.42, "lower_mark_eV": -4.5, "upper_mark_eV": -0.2}, "O 2p": {"electrons_per_atom": 5.3, "centre_eV": -3.6, "lower_mark_eV": -5.0, "upper_mark_eV": -1.7}}, "shares_within_0.3_eV_of_the_valence_band_top_percent": {"Cr 3d": 71, "O 2p": 26, "the rest": 3}, "shares_within_0.3_eV_of_the_conduction_band_bottom_percent": {"Cr 3d": 44, "O 2p": 8, "the rest": 48}, "shares_of_the_highest_filled_state_percent": {"Cr 3d": 64, "O 2p": 34, "the rest": 2}, "shares_of_the_lowest_empty_state_percent": {"Cr 3d": 47, "O 2p": 6, "the rest": 47}}, "structure": {"cell": {"a": 2.895, "b": 3.617, "c": 9.594}, "sites": [["Li", "4i", 0, 0, 0.2844], ["Cr", "2a", 0, 0, 0], ["O", "4j", 0.5, 0, 0.1449]], "relaxed_in": "r²SCAN+U (U = 1 eV on Cr)", "starting_structure": "a calculated one from the Materials Project"}, "ground_state": {"method": "r²SCAN+U", "program": "our DFT code", "energy_above_hull_meV_per_atom": 57, "magnetic_order": "antiferromagnetic"}, "notes_on_the_results": {"notes": ["The rest of the states lies in shells that aren't named, such as most elements' outer s, or in no orbital, as between the atoms. At the conduction-band bottom it is so large that the named shells are a poor description. Most metals' empty p shells aren't projected on, so their neighbours' counts and shares take in part of that weight.", "The remaining notes are on the crystal's structure and ground state.", "The crystal's relaxation began in space group C2/m with 10 atoms in the primitive cell, and ended within 0.03 Å of the higher symmetry of space group Immm.", "Learned potentials relaxed some other structures of this formula and put them higher, and DFT didn't calculate them, so one may still be lower.", "The lowest calculated mixture of competing phases rests on the fitted energy of Cr, with which that metal's compounds are usually off by 0.1 eV for each of its atoms, and seldom by over 0.3. Alloys and other metal-rich compounds of Cr are left out in r²SCAN+U, and one of them might lower the mixture.", "The electrons with a U may settle in several states, and this is the lowest that a search found in this cell."]}, "run_times": {"this_property": ["Our DFT code, r²SCAN+U single point with density of states (10 atoms, 6×6×6 k-mesh, 2,352-point k-mesh for the density of states, spin-polarised): 27 s on 16 vCPUs (Intel Xeon)."]}}